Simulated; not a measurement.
{"series": "Exchange of hydroxide, oxide or water for C₆H₆O₂, to give Mo(VI) with n × catecholate, at a net charge of 0", "what_changes": "the number of ligands, n", "about": "These values are gathered from the members' own records, and the series may have further members that aren't given here. A pair of members is compared in the methods that have both. The methods disagree on it if two put it in opposite orders, each by more than any stated margin, and it's otherwise too close to tell if one is within that margin. Signs are counted likewise. A percentage is null where the mean size is within the margin. Agreement between methods doesn't show that they're right.", "quantities": [{"quantity": "log₁₀ K of exchange, with 12 outer waters", "methods_and_checks": ["Single points in def2-TZVPD and SMD water, with any CCSD(T) in a local approximation (DLPNO) and near its basis limit, on B3LYP-D4's structures and vibrations of the lowest forms that a learned potential proposed, at 25 °C. Any CCSD(T) has ωB97M-V's outer waters. All methods share their arrangements, which scatter by about 6 kJ/mol a solute, so small differences between members may be chance. We found too few measured constants of this sort to check it. As a rough guide, this is the check of our binding constants. Against 553 binding constants that were measured, or follow from measured constants, ωB97M-V's values with 12 outer waters were 2.5 powers of ten off on average (50% of their mean size), with a mean error of +1.8.", {"for": ["n = 1"], "about": "The local approximation can err more for a metal's oxo ions than for other species. On seven such reactions it was within 0.04 eV of canonical CCSD(T) for four, and off by 1.0, 2.2 and 2.3 powers of ten for the rest, the last being for HMnO₄'s pKa with no outer waters, which it puts at −2.0 against the canonical −4.3 (about 50% off)."}], "members": [{"member": "n = 1", "note": "[MoO₂(OH)₂(H₂O)] + C₆H₆O₂ ⇌ [MoO₂(C₆H₅O₂)(OH)(H₂O)] + H₂O.", "ωB97M-V": 7.3, "PBE0-D3(BJ)": 7.0, "r²SCAN-D4": 7.4}, {"member": "n = 2", "note": "[MoO₂(C₆H₅O₂)(OH)(H₂O)] + C₆H₆O₂ ⇌ [MoO₂(C₆H₅O₂)₂] + 2 H₂O.", "ωB97M-V": -0.8, "PBE0-D3(BJ)": 0.5, "r²SCAN-D4": -1.3}, {"member": "n = 3", "note": "[MoO₂(C₆H₅O₂)₂] + C₆H₆O₂ ⇌ [MoO(C₆H₄O₂)(C₆H₅O₂)₂] + H₂O.", "ωB97M-V": -8.7, "PBE0-D3(BJ)": -5.2, "r²SCAN-D4": -3.9}]}, {"quantity": "log₁₀ K of exchange, with no outer waters", "methods_and_checks": ["Single points in def2-TZVPD and SMD water, with any CCSD(T) in a local approximation (DLPNO) and near its basis limit, on B3LYP-D4's structures and vibrations of the lowest forms that a learned potential proposed, at 25 °C. Each species' form was chosen by ωB97M-V, allowing for outer waters, and so needn't be its lowest without them, or in another method. We found too few measured constants of this sort to check it. As a rough guide, this is the check of our binding constants. Against 553 binding constants that were measured, or follow from measured constants, ωB97M-V's values with no outer waters were 9.3 powers of ten off on average (185% of their mean size), with a mean error of +9.3.", {"for": ["n = 1"], "about": "The local approximation can err more for a metal's oxo ions than for other species. On seven such reactions it was within 0.04 eV of canonical CCSD(T) for four, and off by 1.0, 2.2 and 2.3 powers of ten for the rest, the last being for HMnO₄'s pKa with no outer waters, which it puts at −2.0 against the canonical −4.3 (about 50% off)."}], "members": [{"member": "n = 1", "note": "[MoO₂(OH)₂(H₂O)] + C₆H₆O₂ ⇌ [MoO₂(C₆H₅O₂)(OH)(H₂O)] + H₂O.", "ωB97M-V": 0.3, "PBE0-D3(BJ)": 0.1, "r²SCAN-D4": 0.9, "LC-ωPBE-D3(BJ)": 0.8}, {"member": "n = 2", "note": "[MoO₂(C₆H₅O₂)(OH)(H₂O)] + C₆H₆O₂ ⇌ [MoO₂(C₆H₅O₂)₂] + 2 H₂O.", "ωB97M-V": 0.4, "PBE0-D3(BJ)": 0.8, "r²SCAN-D4": 0.2, "LC-ωPBE-D3(BJ)": 1.2}, {"member": "n = 3", "note": "[MoO₂(C₆H₅O₂)₂] + C₆H₆O₂ ⇌ [MoO(C₆H₄O₂)(C₆H₅O₂)₂] + H₂O.", "ωB97M-V": -2.9, "PBE0-D3(BJ)": 0.5, "r²SCAN-D4": 2.5, "LC-ωPBE-D3(BJ)": -3.7}]}, {"quantity": "the product's shortest bond from the centre to that ligand, in Å", "methods_and_checks": ["B3LYP-D4 in C-PCM water, with no outer waters. Each species' form was chosen by ωB97M-V, allowing for outer waters, and so needn't be its lowest without them, or in another method."], "members": [{"member": "n = 1", "note": "In [MoO₂(C₆H₅O₂)(OH)(H₂O)].", "B3LYP-D4": 1.963}, {"member": "n = 2", "note": "In [MoO₂(C₆H₅O₂)₂].", "B3LYP-D4": 1.943}, {"member": "n = 3", "note": "In [MoO(C₆H₄O₂)(C₆H₅O₂)₂].", "B3LYP-D4": 1.898}]}]}